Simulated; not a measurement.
{"formula": "K2CdPb", "space_group": "Cmcm", "property": "electric field gradients and quadrupole couplings", "method": {"name": "r²SCAN", "program": "dft", "known_error": "In our tests on 74 crystals, 83 quadrupole couplings of various elements lay typically 10% from the measured ones, and within 25% four times in five, though small ones can be far off."}, "notes": ["The gradients are for atoms at rest. Vzz is the tensor's principal value of largest size. A coupling is the size of eQVzz/h, for the isotope's tabulated quadrupole moment Q (Stone, IAEA, INDC(NDS)-0833, 2021).", "Spin–orbit coupling is left out, which can move the gradients at and beside Pb. In our tests it moved some heavy elements' by next to nothing, and Bi's in Bi₂Se₃ by over half.", "We haven't compared a gradient at Pb with measurement, so the known error doesn't cover it.", "The remaining notes are on the crystal's structure and ground state.", "A measured crystal that otherwise matches it is reported with a distortion to a lower symmetry, which the calculated one lacks.", "The crystal's relaxation began in space group Ama2 with 8 atoms in the primitive cell, and ended within 0.03 Å of the higher symmetry of space group Cmcm.", "The ground state's two gaps alone don't show whether spin–orbit coupling has inverted the bands.", "Without spin–orbit coupling, the gap in r²SCAN of a compound of Pb, Bi or Po can be far wider than the real one, as it is in PbTe and Bi₂Te₃."], "caution": "Some of these results are doubtful; see the notes after them.", "values": {"sites": {"K": {"Vzz_1e21_V_per_m2": -1.0, "asymmetry": 0.63, "Vzz_axis": "towards a neighbouring Pb", "isotope": "39K", "quadrupole_coupling_size_MHz": 1.46, "highest_NQR_line_MHz": 0.776}, "Cd": {"Vzz_1e21_V_per_m2": -22.1, "asymmetry": 0.2}, "Pb": {"Vzz_1e21_V_per_m2": -14.8, "asymmetry": 1.0}}}, "structure": {"cell": {"a": 11.027, "b": 8.646, "c": 6.504}, "sites": [["K", "8g", 0.1736, 0.354, 0.25], ["Cd", "4a", 0, 0, 0], ["Pb", "4c", 0, 0.7285, 0.25]], "relaxed_in": "r²SCAN", "starting_structure": "a measured one from the Crystallography Open Database"}, "ground_state": {"method": "r²SCAN", "program": "dft", "energy_above_hull_meV_per_atom": 0, "magnetic_order": "none"}, "notes_on_the_results": {"notes": ["Where the asymmetry is near 1, Vzz's sign and axis say little."]}, "run_times": {"this_property": ["r²SCAN single point with electric field gradients (8 atoms, 144 k-points): 13 s on 4 vCPUs (AMD EPYC)."]}}